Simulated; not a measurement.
{"series": "CH3C(CH2)NC* → CH3C(CH)NC* + H*, on the clean faces of conductors", "what_changes": "the face", "about": "These values are gathered from the members' own records, and the series may have further members that aren't given here. A pair of members is compared in the methods that have both. The methods disagree on it if two put it in opposite orders, each by more than any stated margin, and it's otherwise too close to tell if one is within that margin. Signs are counted likewise. A percentage is null where the mean size is within the margin. Agreement between methods doesn't show that they're right.", "quantities": [{"quantity": "the reaction's energy, in eV", "methods_and_checks": ["Plane-wave PAW DFT. rev-vdW-DF2 made the structures and vibrations, from starts that learned potentials proposed, and r²SCAN+rVV10, optB88-vdW and RPBE are single points on those structures. optB88-vdW is close kin to rev-vdW-DF2, so their agreement shows little, and RPBE has no dispersion, so it binds large fragments too weakly. A star marks what is adsorbed. Each fragment is alone in its cell on a clean face, where a film that grows is crowded and rough. Energies are electronic, with no zero-point energy unless they say so. Against 9 binding energies of H, O and small molecules on Ru, Rh and Ir, derived from measurements, the mean absolute error was 0.33 eV (29% of the mean size) in rev-vdW-DF2, 0.49 (43%) in r²SCAN+rVV10, 0.33 (29%) in optB88-vdW and 0.29 (25%) in RPBE. In rev-vdW-DF2, all of them were too strong. RPBE's error is mostly that of NH₃ and two alkanes, which it binds too weakly or not at all. In rev-vdW-DF2, 7 differences between them of over 0.2 eV (0.61 on average) were 25% off, and 100% had the right sign. So rev-vdW-DF2 missed our pass mark (0.2 eV and 25%, with differences under 50% off and 85% right in sign). Trends between faces are barely tested. No measured case had a halogen, a precursor or a large ligand, or was on Mo or a compound."], "members": [{"member": "Ni(111)", "rev-vdW-DF2": -0.11, "r²SCAN+rVV10": -0.12, "optB88-vdW": -0.04, "RPBE": -0.22}, {"member": "NiSi(111)", "note": "CH3C(CH2)NC* moves an atom of the slab by 1.05 Å, so it doesn't simply lie on the face as that was cut. CH3C(CH)NC* moves an atom of the slab by 0.77 Å, so it doesn't simply lie on the face as that was cut.", "rev-vdW-DF2": 0.13, "r²SCAN+rVV10": 0.13, "optB88-vdW": 0.1, "RPBE": 0.13}], "agreement": {"margin": 0.05, "all methods but RPBE": {"on_each_member's_sign": {"agree": 1, "disagree": 0, "too_close_to_tell": 1}, "on_each_pair's_order": {"agree": 1, "disagree": 0}}, "all methods": {"on_each_member's_sign": {"agree": 1, "disagree": 0, "too_close_to_tell": 1}, "on_each_pair's_order": {"agree": 1, "disagree": 0}}, "r²SCAN+rVV10 against rev-vdW-DF2": {"on_each_member's_sign": {"agree": 2, "disagree": 0}, "on_each_pair's_order": {"agree": 1, "disagree": 0}, "mean_difference": -0.005, "mean_absolute_difference_as_percent_of_the_mean_size": 4.2, "mean_absolute_difference_in_changes_between_members_as_percent_of_their_mean_size": 4.2}, "optB88-vdW against rev-vdW-DF2": {"on_each_member's_sign": {"agree": 1, "disagree": 0, "too_close_to_tell": 1}, "on_each_pair's_order": {"agree": 1, "disagree": 0}, "mean_difference": 0.02, "mean_absolute_difference_as_percent_of_the_mean_size": 41.7, "mean_absolute_difference_in_changes_between_members_as_percent_of_their_mean_size": 41.7}, "RPBE against rev-vdW-DF2": {"on_each_member's_sign": {"agree": 2, "disagree": 0}, "on_each_pair's_order": {"agree": 1, "disagree": 0}, "mean_difference": -0.055, "mean_absolute_difference_as_percent_of_the_mean_size": 45.8, "mean_absolute_difference_in_changes_between_members_as_percent_of_their_mean_size": 45.8}}}, {"quantity": "the barrier, as the rise from the reactants to the highest of them, the top and the products, in eV", "methods_and_checks": ["Plane-wave PAW DFT. rev-vdW-DF2 made the structures and vibrations, from starts that learned potentials proposed, and r²SCAN+rVV10, optB88-vdW and RPBE are single points on those structures. optB88-vdW is close kin to rev-vdW-DF2, so their agreement shows little, and RPBE has no dispersion, so it binds large fragments too weakly. A star marks what is adsorbed. Each fragment is alone in its cell on a clean face, where a film that grows is crowded and rough. Energies are electronic, with no zero-point energy unless they say so. Against 15 barriers of small molecules on Ru, Rh, Ir and NiAl, derived from measurements (three are those of functionals that match molecular beams, one of them RPBE), the mean absolute error was 0.41 eV (46% of the mean size) in rev-vdW-DF2, 0.50 (55%) in r²SCAN+rVV10, 0.35 (39%) in optB88-vdW and 0.16 (18%) in RPBE. On average rev-vdW-DF2 put the 7 from the gas 0.56 eV (77%) too low, the 5 splittings on the surface 0.29 eV (31%) too low and the 3 recombinations 0.28 eV (22%) too high. In rev-vdW-DF2, 29 differences between them of over 0.2 eV (0.87 on average) were 58% off, and 86% had the right sign. So rev-vdW-DF2 missed our pass mark (0.2 eV and 25%, with differences under 50% off and 85% right in sign). RPBE met it. Trends between faces are barely tested. No measured case had a halogen, a precursor or a large ligand, or was on Mo or a silicide."], "members": [{"member": "Ni(111)", "rev-vdW-DF2": 0.54, "r²SCAN+rVV10": 0.71, "optB88-vdW": 0.58, "RPBE": 0.38}, {"member": "NiSi(111)", "note": "CH3C(CH2)NC* moves an atom of the slab by 1.05 Å, so it doesn't simply lie on the face as that was cut. CH3C(CH)NC* moves an atom of the slab by 0.77 Å, so it doesn't simply lie on the face as that was cut. ", "rev-vdW-DF2": 1.44, "r²SCAN+rVV10": 1.54, "optB88-vdW": 1.48, "RPBE": 1.5}], "agreement": {"margin": 0.05, "all methods but RPBE": {"on_each_member's_sign": {"agree": 2, "disagree": 0}, "on_each_pair's_order": {"agree": 1, "disagree": 0}}, "all methods": {"on_each_member's_sign": {"agree": 2, "disagree": 0}, "on_each_pair's_order": {"agree": 1, "disagree": 0}}, "r²SCAN+rVV10 against rev-vdW-DF2": {"on_each_member's_sign": {"agree": 2, "disagree": 0}, "on_each_pair's_order": {"agree": 1, "disagree": 0}, "mean_difference": 0.135, "mean_absolute_difference_as_percent_of_the_mean_size": 13.6, "mean_absolute_difference_in_changes_between_members_as_percent_of_their_mean_size": 7.8}, "optB88-vdW against rev-vdW-DF2": {"on_each_member's_sign": {"agree": 2, "disagree": 0}, "on_each_pair's_order": {"agree": 1, "disagree": 0}, "mean_difference": 0.04, "mean_absolute_difference_as_percent_of_the_mean_size": 4.0, "mean_absolute_difference_in_changes_between_members_as_percent_of_their_mean_size": 0.0}, "RPBE against rev-vdW-DF2": {"on_each_member's_sign": {"agree": 2, "disagree": 0}, "on_each_pair's_order": {"agree": 1, "disagree": 0}, "mean_difference": -0.05, "mean_absolute_difference_as_percent_of_the_mean_size": 11.1, "mean_absolute_difference_in_changes_between_members_as_percent_of_their_mean_size": 24.4}}}]}